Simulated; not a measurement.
{"formula": "Ca3Au4Sn4", "space_group": "Immm", "property": "Mössbauer parameters", "of": {"nucleus": "119Sn"}, "method": {"name": "r²SCAN", "program": "dft", "known_error": "In our tests its isomer shifts missed 27 measured ones by 0.12 mm/s on average, and its splittings were typically a quarter off, and too large for tin(II)."}, "notes": ["The parameters are for atoms at rest. Velocities are for the γ ray of 23.87 keV. The splitting has the sign of eQVzz, for the excited level's tabulated quadrupole moment Q of −132 mb (Stone, IAEA, INDC(NDS)-0833, 2021).", "The isomer shift is against CaSnO₃ or SnO₂, from the density at the nucleus by a straight line that is fitted to the measured shifts of 27 sites. How well it ranks similar crystals hasn't been tested.", "Spin–orbit coupling is left out, which can move the gradients at and beside Au and Sn. In our tests it moved some heavy elements' by next to nothing, and Bi's in Bi₂Se₃ by over half."], "values": {"sites": {"Sn": {"isomer_shift_mm_per_s": 2.11, "quadrupole_splitting_mm_per_s": -0.41, "Vzz_1e21_V_per_m2": 4.65, "asymmetry": 0.59, "Vzz_axis": "towards a neighbouring Au"}}}, "structure": {"cell": {"a": 4.358, "b": 7.746, "c": 15.641}, "sites": [["Ca", "2a", 0, 0, 0], ["Ca", "4j", 0.5, 0, 0.3798], ["Au", "4h", 0, 0.1825, 0.5], ["Au", "4i", 0, 0, 0.2228], ["Sn", "8l", 0, 0.3014, 0.336]], "relaxed_in": "r²SCAN", "starting_structure": "a calculated one from the Alexandria database"}, "ground_state": {"method": "r²SCAN", "program": "dft", "energy_above_hull_meV_per_atom": 82, "magnetic_order": "none"}, "notes_on_the_results": {"notes": ["By Löwdin's projections, Sn's valence shell holds 1.55 s and 2.97 p electrons, of which the p orbital along the axis of Vzz holds 0.95 electrons, and the two across it 1.01 each on average. These counts move charge from anions to cations, so they compare only between sites with like neighbours, and to about 0.03 electron. In our tests an imbalance of under 0.2 electron followed the gradient poorly. In a few test crystals an s electron was worth about +3.6 mm/s of shift, and a p electron −0.4."]}, "run_times": {"this_property": ["r²SCAN single point with electric field gradients, 2 runs (11 atoms): 16 s (384 k-points) and 26 s (800 k-points) on 16 vCPUs (AMD EPYC).", "r²SCAN single point (11 atoms, 384 k-points): 16 s on 16 vCPUs (AMD EPYC).", "Together these used 15 vCPU-minutes."]}}